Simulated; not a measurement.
{"formula": "NiZn3", "space_group": "I4/mmm", "property": "orbital make-up of the electronic states", "method": {"name": "r²SCAN, with Löwdin's projections of the states", "program": "our DFT code", "known_error": "In our tests on 61 crystals, our DFT code and VASP agreed within 0.05 eV on a centre and 1 point on a share nine times in ten, but another choice of orbitals often changes a share by 10 to 60% of itself, and typically moves a centre by 0.1 eV, or by 0.3 for an early metal's d and 0.7 for a metal's p."}, "notes": ["Our DFT code projects the states on free atoms' orbitals, made orthogonal by Löwdin's method, and our own script averages over energy, so counts and shares are approximate.", "A shell's centre is the mean energy of the middle 80% of its filled states, over all its element's atoms, and its marks are the means around their 10% and 90% points. Its count includes its share of the bonds, so a formally empty shell has one too.", "In our tests against measurement (in arXiv:1505.05245 and arXiv:2007.11150), r²SCAN put the d states of Zn and Cd 1.6 to 3.2 eV too high.", "Energies are from the Fermi level, and states are counted down to −12 eV, or −17 for Zn 3d. A shell may have gaps between its marks, so its centre is a mean and needn't be a level. Weight in a distant band can pull a mark far out, and the centre too.", "Densities of states are of both spins, and are converged to about 5%, except beside narrow peaks and in dips. Those at the Fermi level are averaged over about 0.1 eV, so beside a steep edge they take in its tail."], "caution": "Some of these results are doubtful; see the notes after them.", "values": {"filled_shells": {"Ni 3d": {"electrons_per_atom": 9.1, "centre_eV": -1.87, "lower_mark_eV": -3.1, "upper_mark_eV": -1.0}, "Zn 3d": {"electrons_per_atom": 10.0, "centre_eV": -7.87, "lower_mark_eV": -8.6, "upper_mark_eV": -7.2}}, "states_at_the_fermi_level_per_eV_per_atom": 0.34, "mean_states_per_eV_per_atom_in_ranges_from_the_fermi_level": {"−1.5 to 0 eV": 0.58, "−0.3 to 0 eV": 0.39, "0 to 0.3 eV": 0.32, "0 to 1.5 eV": 0.25}, "shares_at_the_fermi_level_percent": {"Ni 3d": 38, "Zn 3d": 2, "the rest": 60}, "states_at_the_fermi_level_per_eV_per_atom_of_its_element": {"Ni 3d": 0.52, "Zn 3d": 0.008}}, "structure": {"cell": {"a": 3.686, "c": 14.79}, "sites": [["Ni", "4e", 0, 0, 0.1232], ["Zn", "4c", 0, 0.5, 0], ["Zn", "4d", 0, 0.5, 0.25], ["Zn", "4e", 0, 0, 0.3742]], "relaxed_in": "r²SCAN", "starting_structure": "a calculated one from the Alexandria database"}, "ground_state": {"method": "r²SCAN", "program": "our DFT code", "energy_above_hull_meV_per_atom": 38, "magnetic_order": "none"}, "notes_on_the_results": {"notes": ["Within 1.5 eV of the Fermi level the density of states, per eV and atom and averaged over about 0.1 eV, is highest (1.67) at the lower end of that range. Within 1.5 eV of the Fermi level it is lowest (0.19) at +1.25 eV.", "The rest of the states lies in shells that aren't named, such as most elements' outer s, or in no orbital, as between the atoms. At the Fermi level it is so large that the named shells are a poor description. Most metals' empty p shells aren't projected on, so their neighbours' counts and shares take in part of that weight.", "The remaining notes are on the crystal's structure and ground state.", "Another structure of this formula, one from the Materials Project in space group I4/mmm too but with its atoms arranged differently, lies 5 meV per atom below the crystal."]}, "run_times": {"this_property": ["Our DFT code, r²SCAN single point with density of states (8 atoms, 10×10×10 k-mesh, 18×18×18 k-mesh for the density of states): 32 s on 16 vCPUs (Intel Xeon)."]}}